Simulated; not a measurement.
{"formula": "Ti2V2O7", "space_group": "P1", "property": "relaxed structure and formation energy", "method": {"name": "r²SCAN+U (U = 1.4 eV on Ti and 1 eV on V)", "program": "dft", "known_error": "On oxides and halides with a U in our tests, it missed measured formation enthalpies by 0.03 eV per atom and volumes by 1% on average. Its competing phases and elements may have used any of our builds. Put on one zero, their energies agreed within 0.13 meV per atom in nine of ten, but about one magnetic run in fifty ended in another state."}, "notes": ["A learned potential took the relaxation's first steps, and DFT finished it. No distortion of lower symmetry was looked for, except any that an order of spins or orbitals brings, so the crystal may be unstable against one.", "The hull is built from a list of measured and predicted phases of these elements, in the same method. Most of those were relaxed by a learned potential and then loosely by DFT, which in a few left the potential's cell as it was.", "The energies of the metals with a U, and of O₂, F₂ and Cl₂, each have a shift that is fitted to measured formation enthalpies.", "A label such as Ti1 counts that element's sites, in the structure's order.", "The formation energy is relative to Ti's fitted energy, V's fitted energy and O₂'s fitted energy.", "Our list of phases has no other structure of this formula, so none was compared.", "In our tests on oxides, the gap in r²SCAN with a U missed measured ones by 0.5 eV on average, and was about as often too wide as too narrow.", "r²SCAN+U can choose the wrong magnetic order, or give one to a crystal that really has none.", "With a U, an order of the d orbitals can distort a crystal far more than it really does."], "caution": "Some of these results are doubtful; see the notes after them.", "structure": {"cell": {"a": 5.086, "b": 5.223, "c": 5.331, "alpha": 103.14, "beta": 103.51, "gamma": 92.72}, "sites": [["Ti", "1a", 0, 0, 0], ["Ti", "1a", 0.0188, 0.2503, 0.5436], ["V", "1a", 0.4654, 0.8149, 0.5677], ["V", "1a", 0.5639, 0.4347, 0.9595], ["O", "1a", 0.1564, 0.9667, 0.3453], ["O", "1a", 0.2721, 0.5358, 0.6795], ["O", "1a", 0.2752, 0.1013, 0.8558], ["O", "1a", 0.5174, 0.6393, 0.2585], ["O", "1a", 0.7404, 0.1508, 0.6942], ["O", "1a", 0.7805, 0.699, 0.8377], ["O", "1a", 0.8527, 0.2796, 0.2024]], "relaxed_in": "r²SCAN+U (U = 1.4 eV on Ti and 1 eV on V)", "before_relaxation": {"source": "a calculated one from the Alexandria database", "space_group": "P-1", "cell": {"a": 5.141, "b": 5.332, "c": 5.4, "alpha": 102.78, "beta": 103.28, "gamma": 93.74}, "sites": [["Ti", "2i", 0.4886, 0.3813, 0.7307], ["V", "2i", 0.05, 0.8082, 0.696], ["O", "1a", 0, 0, 0], ["O", "2i", 0.2344, 0.5324, 0.423], ["O", "2i", 0.2536, 0.0905, 0.5832], ["O", "2i", 0.3468, 0.6547, 0.9326]]}}, "values": {"formation_energy_eV_per_atom": -2.859, "energy_above_hull_meV_per_atom": 86, "band_gap_eV": 1.05, "gap_is_direct": false, "least_direct_gap_eV": 1.17, "density_g_per_cm3": 3.86, "volume_Å3_per_atom": 12.12, "magnetic_order": "ferromagnetic", "kind_of_order_is_decided_in_this_method": false, "net_moment_μB_per_formula_unit": 4.0, "dimensions_of_bonding": 3, "is_polar": true, "nearest_neighbours_Å": {"V–O": 1.78, "Ti–O": 1.8}, "neighbours": {"Ti1 and Ti2": "5 O (4 at 1.80 to 1.90 and 1 at 2.17 to 2.18 Å) [distorted TiO₅ trigonal bipyramid]", "V1 and V2": "6 O (1 at 1.78 and 5 at 2.00 to 2.31 Å)", "O1 and O7": "2 Ti at 1.86 to 1.90 Å and 1 V at 2.04 to 2.05 Å", "O2 and O6": "1 Ti at 1.80 to 1.82 Å and 2 V at 2.00 to 2.10 Å", "O3 and O5": "2 Ti (1 at 1.86 to 1.89 and 1 at 2.17 to 2.18 Å) and 2 V at 2.07 to 2.31 Å", "O4": "2 V at 1.78 Å (174° apart)"}, "shortest_distances_of_other_pairs_Å": {"Ti–Ti": 2.87, "Ti–V": 3.07, "V–V": 3.17}, "lowest_mixture_of_other_formulas": [{"formula": "TiO2", "space_group": "I4_1/amd", "share_of_atoms": 0.545, "formation_energy_eV_per_atom": -3.301, "structure_is_from": "the Materials Project"}, {"formula": "V2O3", "space_group": "C2/c", "share_of_atoms": 0.455, "formation_energy_eV_per_atom": -2.517, "structure_is_from": "the Materials Project"}], "energy_above_that_mixture_meV_per_atom": 86}, "notes_on_the_results": {"notes": ["Another state ties with parallel spins, which are shown by convention.", "The crystal's relaxation began in space group P-1 with 11 atoms in the primitive cell, and didn't keep that symmetry.", "Through its 5 O, each Ti shares edges with 2 Ti and 2 V, and corners with 4 V. Through its 6 O, each V shares edges with 2 Ti and 2 V, and corners with 4 Ti and 1 V (V–O–V 174°).", "The TiO₂ in the mixture lies 8 meV per atom below its usual form, which is in space group P4_2/mnm (COD 9001681).", "The magnetic order is undecided, since the lowest states are too close to rank with confidence.", "The gap depends on the order: in r²SCAN+U and on the same k-points, another state, with opposed spins and no net moment, has a gap that is 0.15 eV wider.", "Occupations of the d shells' natural orbitals, out of 1 for each spin, with U = 1.4 eV on Ti and 1 eV on V: Ti1, majority 0.29, 0.28, 0.26, 0.19, 0.14 and minority 0.28, 0.25, 0.24, 0.16, 0.14; Ti2, majority 0.29, 0.27, 0.26, 0.19, 0.14 and minority 0.28, 0.25, 0.23, 0.16, 0.14; V2, majority 0.97, 0.79, 0.46, 0.25, 0.20 and minority 0.21, 0.18, 0.11, 0.10, 0.06; V1, majority 0.97, 0.82, 0.47, 0.24, 0.20 and minority 0.20, 0.17, 0.11, 0.09, 0.06.", "The electrons with a U may settle in several states, and this is the lowest that a search found in this cell. The orbitals with a U have less symmetry than the starting structure, and the atoms were free to follow.", "The band gap is indirect, from the zone-boundary point k = (0.5, −0.5, 0) to a point near k = (0.14, 0.21, 0.21). Both edges of the gap belong to the majority spin. The least direct gap within one spin lies at a point near k = (0.15, 0.34, 0.13). Here k is in the reciprocal axes of the conventional cell."]}, "run_times": {"relaxation_and_ground_state": ["The learned potential PET-OMat, first guess at the structure, which DFT may not use (11 atoms): 11 s on 4 vCPUs (AMD EPYC).", "r²SCAN+U single point, 12 runs (11 atoms): from 14 s (96 k-points, light settings) to 37 s (96 k-points, spin-polarised) on 4 vCPUs (AMD EPYC), summing to 5.2 min.", "r²SCAN+U single point, 18 runs (spin-polarised, light settings): from 12 s (11 atoms, 120 k-points) to 54 s (44 atoms, 24 k-points) on 16 vCPUs (AMD EPYC), summing to 8.2 min.", "r²SCAN+U search for the lowest filling of the orbitals, 3 runs (11 atoms, 18 k-points, spin-polarised, light settings): 19 to 65 s each on 4 vCPUs (AMD EPYC), summing to 2.0 min.", "r²SCAN+U relaxation, 6 runs (spin-polarised): from 12 s (11 atoms, 96 k-points, 2 steps) to 91 s (22 atoms, 168 k-points, 5 steps) on 16 vCPUs (AMD EPYC), summing to 4.2 min.", "r²SCAN+U single point with band energies, 4 runs (11 atoms, 336 k-points, spin-polarised): from 25 s (bands at 45 k-points) to 39 s (bands at 252 k-points) on 16 vCPUs (AMD EPYC), summing to 2.0 min.", "Together these used 4.3 vCPU-hours."]}}